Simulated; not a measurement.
{"formula": "Ba6AgSi2", "space_group": "Immm", "property": "relaxed structure and formation energy", "method": {"name": "r²SCAN", "program": "dft", "known_error": "On alloys and other crystals with few anions or none in our tests, it missed measured formation enthalpies by 0.05 eV per atom and volumes by 1.5% on average. Its competing phases and elements may have used any of our builds. Put on one zero, their energies agreed within 0.13 meV per atom in nine of ten, but about one magnetic run in fifty ended in another state."}, "notes": ["The hull is built from a list of measured and predicted phases of these elements, in the same method. Most of those were relaxed by a learned potential and then loosely by DFT, which in a few left the potential's cell as it was.", "In our tests the cohesive energies of 22 transition metals missed by 0.4 eV per atom on average, and a compound carries its elements' errors in proportion.", "The states at the Fermi level are averaged over about 0.1 eV.", "A label such as Ba1 counts that element's sites, in the structure's order.", "The formation energy is relative to bcc Ba, fcc Ag and diamond Si.", "Our list of phases has no other structure of this formula, so none was compared.", "r²SCAN can give a metal moments that are too large, or that the real one lacks, and can choose the wrong order."], "values": {"formation_energy_eV_per_atom": -0.287, "energy_above_hull_meV_per_atom": 71, "cohesive_energy_eV_per_atom": 3.0, "band_gap_eV": 0.0, "states_at_fermi_level_per_eV_per_atom": 0.33, "unenhanced_sommerfeld_coefficient_mJ_per_K2_per_mol_of_atoms": 0.77, "density_g_per_cm3": 4.27, "volume_Å3_per_atom": 42.66, "magnetic_order": "ferromagnetic", "kind_of_order_is_decided_in_this_method": true, "net_moment_μB_per_formula_unit": 0.18, "dimensions_of_bonding": 3, "is_polar": false, "nearest_neighbours_Å": {"Si–Si": 2.44, "Ba–Si": 3.3, "Ba–Ag": 3.39}, "neighbours": {"Ba1": "3 Si (2 at 3.30 and 1 at 3.36 Å), 10 Ba at 4.07 to 4.39 Å and 1 Ag at 4.19 Å", "Ba2": "2 Si at 3.35 and 4.02 Å, 2 Ag at 3.39 and 4.00 Å and 9 Ba at 4.07 to 4.40 Å", "Ba3": "3 Si (2 at 3.36 and 1 at 4.11 Å, the nearest two 43° apart), 2 Ag at 3.97 and 4.29 Å and 9 Ba at 4.08 to 4.34 Å", "Ag1": "8 Ba (4 at 3.39 and 4 at 3.97 Å)", "Ag2": "12 Ba (4 at 4.00, 4 at 4.19 and 4 at 4.29 Å) [icosahedron]", "Si1 and Si2": "1 Si at 2.44 to 2.53 Å and 8 Ba (6 at 3.30 to 3.36 and 2 at 4.02 to 4.11 Å)"}, "lowest_mixture_of_other_formulas": [{"formula": "Ba2Si", "space_group": "Pnma", "share_of_atoms": 0.667, "formation_energy_eV_per_atom": -0.448, "structure_is_from": "the Materials Project"}, {"formula": "BaAg", "space_group": "Pnma", "share_of_atoms": 0.222, "formation_energy_eV_per_atom": -0.267, "structure_is_from": "the Materials Project"}, {"formula": "Ba", "share_of_atoms": 0.111}], "energy_above_that_mixture_meV_per_atom": 71}, "structure": {"cell": {"a": 11.226, "b": 11.553, "c": 11.841}, "sites": [["Ba", "8l", 0, 0.3119, 0.3195], ["Ba", "8m", 0.1961, 0, 0.2176], ["Ba", "8n", 0.1818, 0.2945, 0], ["Ag", "2a", 0, 0, 0], ["Ag", "2c", 0.5, 0.5, 0], ["Si", "4e", 0.3874, 0, 0], ["Si", "4j", 0.5, 0, 0.3969]], "relaxed_in": "r²SCAN", "before_relaxation": {"source": "a calculated one from the Alexandria database", "space_group": "Immm", "cell": {"a": 11.317, "b": 11.493, "c": 11.832}, "sites": [["Ba", "8l", 0, 0.3085, 0.3167], ["Ba", "8m", 0.2027, 0, 0.2185], ["Ba", "8n", 0.1835, 0.2909, 0], ["Ag", "2a", 0, 0, 0], ["Ag", "2c", 0.5, 0.5, 0], ["Si", "4e", 0.3899, 0, 0], ["Si", "4j", 0.5, 0, 0.3976]]}}, "notes_on_the_results": {"notes": ["DFT reaches this structure both by itself and after a learned potential has taken the relaxation's first steps. No distortion of lower symmetry was looked for, except any that an order of spins or orbitals brings, so the crystal may be unstable against one."]}, "run_times": {"relaxation_and_ground_state": ["The learned potential PET-MAD, first guess at the structure, which DFT may not use (18 atoms): 13 s on 4 vCPUs (AMD EPYC).", "r²SCAN single point, 3 runs (18 atoms): from 18 s (45 k-points, light settings) to 63 s (16 k-points, spin-polarised) on 4 vCPUs (AMD EPYC), summing to 2.3 min.", "r²SCAN single point, 6 runs (spin-polarised, light settings): from 25 s (18 atoms, 45 k-points) to 5.3 min (72 atoms, 16 k-points) on 16 vCPUs (AMD EPYC), summing to 9.9 min.", "r²SCAN relaxation, 6 runs (spin-polarised): from 31 s (18 atoms, 3×3×3 k-mesh, 4 steps) to 7.7 min (36 atoms, 30 k-points, 7 steps) on 16 vCPUs (AMD EPYC), summing to 20 min.", "r²SCAN single point with band energies, 2 runs (18 atoms, 108 k-points, bands at 51 k-points, spin-polarised): 75 to 79 s each on 16 vCPUs (AMD EPYC).", "Together these used 8.8 vCPU-hours."]}}